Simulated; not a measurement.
{"formula": "Ag3Mg4F12", "space_group": "Im-3", "property": "magnetocrystalline anisotropy and orbital moments", "method": {"name": "r²SCAN with spin–orbit coupling, by second variation with a local stand-in for r²SCAN's exchange–correlation kernel in the spins' response", "program": "dft", "known_error": "On 20 ferromagnetic metals in our tests, given their measured structures and orders, it had the measured easy direction for 15 and the anisotropy constant within a factor of two for 10, but another order can reverse its sign."}, "notes": ["These values belong to the calculated collinear order, which may well not be the real one, and another order would have others.", "The finest k-mesh has 216 points, with 133 empty bands and a smearing of 0.1 eV.", "By its cubic symmetry the crystal has no anisotropy of second order.", "The remaining notes are on the crystal's structure and ground state.", "Without a U, r²SCAN can turn an insulating oxide or halide with moments into a metal.", "r²SCAN can give a metal moments that are too large, or that the real one lacks, and can choose the wrong order."], "caution": "The crystal's structure or ground state is in some doubt; see the notes after the results.", "values": {"anisotropy_constant_MJ_per_m3": null}, "structure": {"cell": {"a": 7.762}, "sites": [["Ag", "6b", 0, 0.5, 0.5], ["Mg", "8c", 0.25, 0.25, 0.25], ["F", "24g", 0, 0.2131, 0.2924]], "relaxed_in": "r²SCAN", "starting_structure": "a calculated one from the Alexandria database"}, "ground_state": {"method": "r²SCAN", "program": "dft", "energy_above_hull_meV_per_atom": 22, "magnetic_order": "ferromagnetic", "kind_of_order_is_decided_in_this_method": false}, "notes_on_the_results": {"notes": ["None of the figures below is given as a value, since it is an oxide or a halide that comes out as a metal, which is often false and then spoils the anisotropy.", "Spin–orbit coupling is added to the collinear state by second variation. In r²SCAN the spin moments within atomic spheres are Ag 0.23 μB.", "Orbital moments within atomic spheres, in second variation, with the spins along a, and positive where parallel to the atom's spin: Ag 0.069 μB.", "The remaining notes are on the crystal's structure and ground state.", "The magnetic order is undecided, since the lowest states are too close to rank with confidence."]}, "run_times": {"this_property": ["r²SCAN single point with force-theorem magnetic anisotropy (19 atoms, 6×6×6 k-mesh, spin-polarised): 28 s on 16 vCPUs (AMD EPYC)."]}}